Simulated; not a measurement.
{"formula": "Y4C3", "space_group": "I-43d", "property": "infrared spectrum", "method": {"name": "r²SCAN, from the harmonic vibrations at Γ and the Born charges", "program": "dft", "known_error": "In our tests of r²SCAN on 200 measured infrared and Raman lines of 41 crystals, half of the frequencies were within 1.6% and nine in ten within 7%, soft ones worst, but no intensity was compared with a measurement."}, "notes": ["By symmetry, the optical modes are A1 + 3E, seen in Raman spectra alone; 5T2, seen in both Raman and infrared spectra; and 2A2 + 5T1, seen in neither.", "Only a few kinds of bond are examined in naming a mode's motion, so it may also stretch others.", "The lines are at their harmonic, transverse frequencies. Stability away from Γ wasn't calculated. Intensities are areas, averaged over directions and for a mole of the formula as it's written. A relative one has the largest as 100, and is null where symmetry forbids the line. Only the main shares of the kinetic energy are given.", "The remaining notes are on the crystal's structure and ground state.", "In an intermetallic compound, boride, carbide or silicide of a transition metal, the gap in r²SCAN can be too wide as well as too narrow."], "caution": "Some of these results are doubtful; see the notes after them.", "structure": {"cell": {"a": 7.879}, "sites": [["Y", "16c", 0.0447, 0.0447, 0.0447], ["C", "12a", 0.375, 0, 0.25]], "relaxed_in": "r²SCAN", "starting_structure": "a calculated one from the Alexandria database"}, "values": {"infrared_active_lines": 5, "strongest_line_cm-1": 250, "its_intensity_km_per_mol": 6298, "total_intensity_km_per_mol": 16181, "highest_polar_longitudinal_frequency_cm-1": 583, "lines": [{"frequency_cm-1": 73, "symmetry": "T2", "relative_intensity": 28, "raman_active": true, "kinetic_energy": "Y 70%, C 30%"}, {"frequency_cm-1": 98, "symmetry": "E", "relative_intensity": null, "raman_active": true, "kinetic_energy": "Y 73%, C 27%"}, {"frequency_cm-1": 116, "symmetry": "T1", "relative_intensity": null, "raman_active": false, "kinetic_energy": "Y 97%"}, {"frequency_cm-1": 121, "symmetry": "T2", "relative_intensity": 4, "raman_active": true, "kinetic_energy": "Y 95%"}, {"frequency_cm-1": 128, "symmetry": "A1", "relative_intensity": null, "raman_active": true, "kinetic_energy": "Y 100%"}, {"frequency_cm-1": 183, "symmetry": "A2", "relative_intensity": null, "raman_active": false, "kinetic_energy": "Y 63%, C 37%"}, {"frequency_cm-1": 186, "symmetry": "T1", "relative_intensity": null, "raman_active": false, "kinetic_energy": "Y 100%"}, {"frequency_cm-1": 237, "symmetry": "E", "relative_intensity": null, "raman_active": true, "kinetic_energy": "Y 86%"}, {"frequency_cm-1": 249, "symmetry": "T1", "relative_intensity": null, "raman_active": false, "kinetic_energy": "Y 100%"}, {"frequency_cm-1": 250, "symmetry": "T2", "relative_intensity": 100, "raman_active": true, "kinetic_energy": "C 64%, Y 36%"}, {"frequency_cm-1": 300, "symmetry": "A2", "relative_intensity": null, "raman_active": false, "kinetic_energy": "C 63%, Y 37%"}, {"frequency_cm-1": 306, "symmetry": "E", "relative_intensity": null, "raman_active": true, "kinetic_energy": "C 59%, Y 41%"}, {"frequency_cm-1": 418, "symmetry": "T2", "relative_intensity": 83, "raman_active": true, "kinetic_energy": "C 94%", "motion": "stretches Y–C"}, {"frequency_cm-1": 435, "symmetry": "T1", "relative_intensity": null, "raman_active": false, "kinetic_energy": "C 97%", "motion": "stretches Y–C"}, {"frequency_cm-1": 523, "symmetry": "T2", "relative_intensity": 42, "raman_active": true, "kinetic_energy": "C 98%", "motion": "stretches Y–C"}, {"frequency_cm-1": 527, "symmetry": "T1", "relative_intensity": null, "raman_active": false, "kinetic_energy": "C 99%", "motion": "stretches Y–C"}]}, "ground_state": {"method": "r²SCAN", "program": "dft", "energy_above_hull_meV_per_atom": 52, "magnetic_order": "none"}, "notes_on_the_results": {"notes": ["The second strongest line, at 418 cm⁻¹, is 83% as strong as the strongest, so a small error could make them change places.", "The Born charges, as means over directions and each element's atoms, are 3.35 for Y and −4.47 for C. A flat surface's strongest phonon polariton, at which the permittivity is −1, lies at 577 cm⁻¹."]}, "run_times": {"this_property": ["r²SCAN DFPT Γ-point phonons, permittivity and Born charges with their ground state (14 atoms, 6×6×6 k-mesh, further k-points of its own for the field's response): 86 s on 16 vCPUs (AMD EPYC).", "r²SCAN DFPT Γ-point phonons with their ground state (14 atoms, 9×9×9 k-mesh): 2.0 min on 16 vCPUs (AMD EPYC).", "Together these used 54 vCPU-minutes."]}}